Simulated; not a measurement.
{"formula": "CaMg2N2", "space_group": "P-3m1", "property": "point defect", "of": {"defect": "Ca vacancy"}, "method": {"name": "r²SCAN supercell at one k-point, searched from several starting structures in PBEsol, corrected for its size, and set against HSE06's band edges", "program": "VASP 6.6.1, with our DFT code for the band edges and the permittivity, and pydefect 0.10.1 for the correction", "known_error": "This sort of defect wasn't checked systematically, but donors' levels deeper than 0.1 eV were 0.4 eV from measured ones on average, and anion vacancies' 0.6 eV, and localised holes were up to 0.8 eV too deep; formation energies were 0.5 eV off for Schottky and Frenkel pairs, nearly all in halides, and a like calculation of neutral oxygen vacancies was 0.8 eV off."}, "notes": ["Charges from +2 to −2 were calculated, in a supercell of 90 atoms whose images lie 10.6 Å apart. There, at one mean-value k-point, away from Γ, VASP relaxed eight defect structures with PBEsol, and then, with r²SCAN, the best at each charge that the defect held. A relaxation stops, often at its first step in the second functional, once it is predicted to gain under 4 meV more in the first or 8 meV in the second, and that gain is counted. One that runs out of steps may have up to 50 meV left. The size correction (after Kumagai and Oba) uses a static permittivity of 13 to 21 by axis.", "Aligned by the mean electrostatic potential, HSE06's valence-band top lies 0.53 eV below r²SCAN's, and its conduction-band bottom 0.04 eV below r²SCAN's, whose gap is 2.77 eV with the supercell's settings. Unless it is said below, a deep level stays put while those edges move, so its depth changes by that edge's shift.", "At a charge of 0 or above, the vacancy's holes can bond the anions around it in many ways. So further starting structures brought those anions together, or moved one towards the empty site. The most promising new structures, if any, were also relaxed in r²SCAN, and count where it finds them clearly lower. A still lower one isn't ruled out.", "The remaining notes are on the crystal's structure and ground state.", "The gap in r²SCAN is typically 20 to 30% too narrow, by our tests."], "caution": "Some of these results are doubtful; see the notes after them.", "structure": {"cell": {"a": 3.53, "c": 6.056}, "sites": [["Ca", "1a", 0, 0, 0], ["Mg", "2d", "1/3", "2/3", 0.3598], ["N", "2d", "1/3", "2/3", 0.7331]], "relaxed_in": "r²SCAN", "starting_structure": "a calculated one from the Materials Project"}, "values": {"host_band_gap_eV": 3.25, "stable_charges": [0, -1, -2], "further_charges_may_be_stable": true, "transition_levels": [{"charges": "0/-1", "above_valence_band_eV": null, "below_conduction_band_eV": null}, {"charges": "-1/-2", "above_valence_band_eV": 0.71, "below_conduction_band_eV": 2.54, "kind": "hole localised at the defect"}], "formation_energy_with_fermi_level_at_valence_band_top_eV": {"0": null, "-1": 5.28, "-2": 5.99}, "formation_energy_with_fermi_level_in_mid_gap_eV": 2.74, "growth_for_these_energies": {"favours_the_defect": "most", "chemical_potentials_from_elements_at_0_K_eV": {"Ca": -1.14}, "in_equilibrium_with": ["N₂ gas at 1000 K and 1 bar", "solid Mg₃N₂ from the Materials Project"]}, "opposite_growth": {"chemical_potentials_from_elements_at_0_K_eV": {"Ca": -0.22}, "in_equilibrium_with": ["solid CaMg₂ from the Materials Project", "solid Ca₂N from the Materials Project"], "adds_to_formation_energy_eV": 0.92}, "unpaired_electrons": {"-1": 1, "-2": 0}, "capture_of_a_carrier": {"charge_before": -1, "captures": "electron", "zero_phonon_line_eV": 2.55, "relaxation_energy_eV": 0.52, "mean_phonon_energy_meV": 55, "huang_rhys_factor": 9.5, "classical_barrier_to_nonradiative_capture_eV": 1.95, "emission_peak_if_radiative_eV": 2.02, "emission_width_at_300_K_eV": 0.45}}, "ground_state": {"method": "r²SCAN", "program": "our DFT code", "energy_above_hull_meV_per_atom": 0, "magnetic_order": "none"}, "notes_on_the_results": {"notes": ["The level (0/−1) isn't given: a further hole may well be held like the one before it, but this method can't show how deeply. At the level (−1/−2) the hole is localised on a single N (one with 2 Ca and 4 Mg neighbours). Its energy is taken from the orbital that it empties, in the distorted cell with that orbital filled, since r²SCAN would spread it out, and moves with the valence-band top from r²SCAN to HSE06. It isn't known whether the defect can turn positive.", "At a charge of −2, its 6 nearest N (at first 2.60 Å away) move about 0.1 Å outwards, and its 6 nearest Mg (at first 2.98 Å away) move about 0.2 Å inwards. At a charge of −1 the defect has the localised hole. 51% of its orbital is on one N, with 17% in all on two more N nearby. The first N's 4 bonds to Mg, of 2.03 to 2.16 Å, lengthen by between 0.02 and 0.06 Å, and its 2 bonds to Ca, of 2.59 Å, lengthen by 0.09 Å.", "At a charge of −1 the defect can capture an electron from the conduction-band bottom, which frees 2.55 eV. The atoms then move, by 1.3 amu^½ Å in mass-weighted distance, and give 0.52 eV to phonons, so the emission peaks at 2.02 eV. Of that relaxation, 0.23 eV is the correction for the cell's size, mostly for the ions' polarisation beyond it. The motion and its forces are only those within the cell. By the forces that set off that motion, the phonons' mean energy is 55 meV, and so the Huang–Rhys factor is 9.5. That makes the band 0.40 eV wide at half its height in the cold, and 0.45 eV at 300 K. The two states' parabolas cross 2.0 eV up, which is the classical barrier to capture without light. Any error in HSE06's gap passes into these energies. Stiff modes rule the phonons' mean energy, so the Huang–Rhys factor is a lower bound. In our tests in GaN, this method's emission peaks were 0.15 to 0.9 eV too low.", "With the Fermi level at the valence-band top, Mg on Ca's site and a distant vacancy of Mg together cost 1.4 eV less, so there this vacancy may turn into such a pair.", "These numbers aren't settled, and are only for information. With the Fermi level at the valence-band top, the formation energy came out at 5.25 eV or less at a charge of 0. A bound isn't a run's energy, but that of the next charge with a weakly bound carrier added.", "N₂ is taken as no richer than at 1000 K and 1 bar, and all else is at 0 K. With the Fermi level less than 0.26 eV below the conduction-band bottom its energy is below zero, so it would form until it had pushed the Fermi level back.", "HSE06 often makes so wide a gap too narrow, by a few tenths of an eV or, in the widest, by over 2 eV, so levels may lie further from one edge or both than is given, and one just inside the true gap may be missed. The edges' error also passes into the formation energies of charged states, and of those with a shallow or localised carrier."]}, "run_times": {"this_property": ["Our DFT code, r²SCAN single point (5 atoms, 196 k-points): 4 s on 4 vCPUs (AMD EPYC).", "Our DFT code, HSE06 single point with band energies (5 atoms, 196 k-points, bands at 2 k-points): 14 s on 16 vCPUs (AMD EPYC).", "Our DFT code, r²SCAN single point with band energies (5 atoms, 320 k-points, bands at 4 k-points): 5 s on 4 vCPUs (AMD EPYC).", "Our DFT code, r²SCAN DFPT Γ-point phonons, permittivity and Born charges with their ground state (5 atoms, 288 k-points, further k-points of its own for the field's response): 13 s on 16 vCPUs (AMD EPYC).", "pydefect, finite-size charge corrections, 8 runs: 2 to 7 s each on 4 vCPUs (AMD EPYC), summing to 28 s.", "Its runs, timed or not, include those on the perfect crystal, and any on an element, but not those behind its hull of competing phases."]}}